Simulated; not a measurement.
{"material": "amorphous SiO₂/largely crystalline HfO₂ with an oxide layer of 75% Sc and 25% Ta", "family": "dipole layers between amorphous silica and largely crystalline hafnia", "design": {"dopant": "Ta", "codopant": "Sc", "share": 75}, "added_cations_1e14_per_cm2": {"Sc": 5.44, "Ta": 1.81}, "method": "Learned potentials made this structure. NEP89 quenched the two films, and PET-MAD relaxed them, and then, with every mass set to 25 u, melted the middle of the stack at 5000 K, held it at 3200 K for 4.5 ps, cooled it to 1400 K in 9 ps and then to 100 K, and relaxed it. r²SCAN at 500 eV (PAW, Γ point, dipole correction) then relaxed it for up to 12 steps, towards 0.12 eV/Å. Atoms tagged 0 stayed where the potentials put them, and those tagged 2 moved as one body. The undoped stacks' and crystalline oxides' values were calculated beforehand in the DFT code, with the same PAW files. A threshold shift is the vacuum step of a blank, which is the same stack with a layer of HfO₂, less this stack's.", "check_against_measurements": "This method missed its check: for six elements, differences between mean shifts were 0.32 V off, where 0.25 was allowed and predicting no change gives 0.44. That supports a large change's direction, and not its size. The other quantities are unchecked. Measured with Sc alone, in other stacks: −0.05 V for a whole film of its oxide, with fixed charge taken out (Adachi et al., ECS Transactions 11(4), 157, 2007).", "limits": "There is no silicon channel, gate metal or fixed charge, and the layer was put at the interface by hand. The potentials have no explicit long-range electrostatics. PET-MAD's energies favour large dipoles more than r²SCAN's do, so it probably exaggerates differences between layers. The slab's free faces can set its gap. The melt's height is fixed by an assumed volume for each oxide, which the added thickness mostly repeats.", "note": "This is one small glass. Its step scatters from glass to glass by 0.6 to 1.2 V, depending on the layer, so only the mean of many is a prediction. A state's shares are as the DFT code divides it among the atoms, and another division would give other shares.", "zero_of_the_shifts": "The blank only adds HfO₂ to HfO₂, which should shift nothing, yet its vacuum step lies 0.26 ± 0.05 V from that of the stack with no layer, for an unknown cause. So the zero of these shifts is unsure by about that much, and those from the blank were mostly more negative than the measured ones. This layer's mean shift is negative from the blank and positive from the stack with no layer, so the calculation doesn't show which way it moves a threshold.", "threshold_shift_of_all_cells_V": {"mean": -0.131, "standard_error": 0.081, "cells": 126, "mean_from_the_stack_with_no_layer": 0.129}, "r2SCAN": {"vacuum_step_hafnia_less_silica_eV": -1.378, "slab_gap_eV": 3.796, "highest_filled_state_shares": {"O": 0.95, "Si": 0.0, "Hf": 0.04, "Sc": 0.0, "Ta": 0.0}, "lowest_empty_state_shares": {"O": 0.36, "Si": 0.0, "Hf": 0.12, "Sc": 0.02, "Ta": 0.49}, "threshold_shift_V": -0.037, "largest_force_left_eV_per_angstrom": 0.344, "dopants": {"Sc": {"effective_coordination_number": 4.78, "oxygen_bond_angstrom": 2.071, "share_of_its_oxygens_on_Si": 0.17, "share_of_its_oxygens_on_Hf": 0.92}, "Ta": {"effective_coordination_number": 5.67, "oxygen_bond_angstrom": 1.981, "share_of_its_oxygens_on_Si": 0.17, "share_of_its_oxygens_on_Hf": 0.92}}, "Si_O_Si_bridges": 42, "oxygens_on_one_Si": 12, "O_O_bonds": 0}, "structure_from_the_learned_potentials": {"cell_angstrom": [10.5, 10.5, 29.0], "elements": "O O O O O Si Si O Si Si Si O Si Si O O O Si O Si Si O O Si Si Si O O O O O Si O O O O O O O O Si O O O Si O O O O O O O O Si O O O Si Si O Si Si Si O Si O Si O O O O O Hf O O O Hf O Hf O O O O O O O Hf O O O Hf Hf O O O O Hf O O O O O O Hf Hf O Hf O Hf O O Hf O O Hf Hf O O Hf O Hf O Hf O Hf O Hf O O Hf O Hf O O Hf O O O O O O O Hf Hf O Sc O O Sc O O O O O O O Sc Ta Sc O O Sc Ta O Sc O", "tags": "1010110000001111001011010011000100110011101000010101110010110100101101102112222212121122122122212121111111122221112221122112111222121212212112111111111111111111111111", "positions_angstrom": [[9.802, 7.429, 10.512], [6.463, 9.793, 5.264], [8.378, 6.02, 12.208], [7.145, 3.904, 5.644], [6.04, 4.864, 12.359], [9.342, 0.792, 9.032], [5.062, 9.721, 6.102], [4.737, 3.018, 6.188], [2.286, 0.317, 6.181], [1.471, 7.931, 7.45], [6.609, 5.971, 8.537], [3.157, 4.156, 7.918], [2.061, 5.542, 11.884], [9.626, 5.969, 11.198], [1.291, 8.186, 9.044], [4.826, 3.271, 13.986], [5.326, 6.929, 8.162], [5.747, 4.28, 6.379], [2.617, 6.936, 12.47], [3.699, 2.698, 7.377], [0.298, 8.692, 10.225], [4.92, 2.813, 11.247], [3.79, 0.089, 5.545], [5.645, 3.337, 12.61], [8.681, 3.822, 6.212], [6.807, 9.943, 8.531], [9.909, 9.981, 9.775], [4.375, 9.225, 12.306], [4.597, 8.189, 5.992], [6.177, 4.528, 7.93], [0.676, 4.201, 8.556], [4.022, 2.039, 10.14], [8.748, 3.639, 7.832], [8.982, 10.395, 5.324], [0.439, 5.507, 11.993], [6.732, 6.055, 10.133], [1.889, 9.407, 6.893], [8.011, 6.479, 7.816], [9.75, 2.198, 9.75], [7.703, 0.705, 9.032], [2.171, 4.129, 9.226], [4.516, 2.015, 8.596], [6.109, 0.187, 14.34], [9.978, 0.842, 7.54], [9.97, 1.032, 5.925], [5.452, 10.163, 7.641], [8.366, 7.775, 5.501], [2.533, 2.732, 10.039], [2.732, 6.909, 7.198], [1.091, 9.14, 11.553], [0.962, 0.732, 5.317], [10.114, 6.339, 16.161], [4.104, 0.478, 10.558], [0.716, 6.912, 15.084], [9.45, 2.54, 5.565], [2.49, 1.681, 7.055], [6.253, 7.447, 12.439], [7.912, 9.303, 5.842], [5.243, 9.953, 11.089], [6.07, 9.257, 9.847], [9.066, 6.73, 6.556], [6.823, 6.127, 11.755], [4.341, 6.862, 6.852], [4.889, 5.607, 5.948], [7.069, 0.841, 13.21], [9.337, 5.275, 5.874], [9.731, 3.691, 9.098], [6.537, 0.044, 11.885], [0.046, 7.358, 6.886], [2.417, 5.325, 10.291], [9.236, 4.798, 10.142], [7.828, 9.237, 7.476], [9.536, 9.383, 22.196], [3.996, 2.319, 20.082], [3.994, 5.874, 20.049], [0.149, 0.633, 21.917], [6.867, 7.633, 23.288], [5.716, 2.383, 23.727], [4.277, 2.381, 22.207], [2.908, 9.374, 23.669], [9.308, 9.448, 19.963], [0.464, 5.883, 23.733], [9.221, 4.274, 18.1], [5.717, 5.886, 23.727], [1.532, 2.258, 19.703], [6.742, 9.318, 19.944], [6.868, 4.134, 23.293], [2.907, 5.878, 23.681], [1.48, 5.916, 19.947], [0.149, 4.131, 21.92], [9.533, 2.383, 22.199], [8.284, 7.492, 16.334], [2.871, 0.631, 21.722], [5.396, 4.131, 21.911], [2.908, 2.374, 23.686], [9.916, 2.527, 16.285], [9.535, 5.883, 22.196], [4.219, 4.002, 18.16], [0.464, 2.38, 23.736], [6.8, 5.862, 19.212], [1.42, 9.26, 19.258], [0.904, 10.488, 14.227], [6.499, 0.599, 18.069], [3.203, 4.153, 14.65], [5.824, 8.758, 13.852], [3.931, 9.311, 20.023], [7.873, 7.584, 19.593], [5.398, 7.629, 21.901], [4.279, 5.879, 22.206], [2.874, 7.619, 21.721], [8.155, 2.387, 23.665], [2.859, 7.467, 19.555], [1.099, 0.662, 17.648], [7.724, 8.42, 14.692], [1.616, 7.628, 23.306], [1.614, 4.128, 23.312], [8.124, 4.133, 21.708], [9.271, 2.43, 20.032], [0.178, 5.848, 18.432], [8.124, 0.637, 21.708], [6.865, 0.634, 23.29], [9.276, 5.936, 20.062], [7.775, 0.65, 19.659], [8.155, 9.384, 23.657], [10.483, 2.491, 18.376], [9.747, 9.306, 16.3], [5.288, 2.242, 18.444], [2.872, 4.121, 21.728], [0.465, 9.381, 23.734], [4.281, 9.379, 22.199], [1.263, 4.14, 18.11], [1.616, 0.629, 23.308], [7.399, 5.704, 16.205], [0.152, 7.634, 21.912], [2.753, 4.123, 19.586], [5.716, 9.383, 23.72], [8.156, 5.887, 23.66], [4.266, 5.561, 15.968], [8.126, 7.631, 21.705], [2.368, 2.645, 15.453], [4.23, 7.716, 17.837], [5.394, 0.633, 21.905], [9.724, 9.502, 14.257], [2.634, 0.551, 19.521], [6.66, 3.5, 17.398], [5.722, 5.346, 17.539], [6.695, 2.419, 19.873], [9.514, 7.696, 18.216], [7.886, 4.153, 19.708], [1.793, 8.164, 15.381], [6.98, 2.432, 12.926], [10.397, 7.611, 13.874], [8.6, 0.416, 13.479], [9.219, 0.683, 18.216], [1.906, 5.789, 15.116], [3.985, 0.627, 18.087], [5.406, 9.436, 18.431], [3.265, 7.156, 16.244], [8.326, 3.881, 16.376], [6.982, 8.102, 17.696], [4.378, 8.216, 15.084], [0.991, 1.379, 15.662], [10.306, 9.616, 18.231], [2.591, 4.326, 12.794], [2.364, 8.768, 12.928], [1.882, 6.95, 17.713]]}, "structure_after_r2SCAN": {"cell_angstrom": [10.5, 10.5, 29.0], "elements": "O O O O O Si Si O Si Si Si O Si Si O O O Si O Si Si O O Si Si Si O O O O O Si O O O O O O O O Si O O O Si O O O O O O O O Si O O O Si Si O Si Si Si O Si O Si O O O O O Hf O O O Hf O Hf O O O O O O O Hf O O O Hf Hf O O O O Hf O O O O O O Hf Hf O Hf O Hf O O Hf O O Hf Hf O O Hf O Hf O Hf O Hf O Hf O O Hf O Hf O O Hf O O O O O O O Hf Hf O Sc O O Sc O O O O O O O Sc Ta Sc O O Sc Ta O Sc O", "tags": "1010110000001111001011010011000100110011101000010101110010110100101101102112222212121122122122212121111111122221112221122112111222121212212112111111111111111111111111", "positions_angstrom": [[9.77, 7.337, 10.457], [6.463, 9.793, 5.264], [8.45, 5.955, 12.221], [7.145, 3.904, 5.644], [6.106, 4.895, 12.372], [9.327, 0.774, 9.017], [5.062, 9.721, 6.102], [4.737, 3.018, 6.188], [2.286, 0.317, 6.181], [1.471, 7.931, 7.45], [6.609, 5.971, 8.537], [3.157, 4.156, 7.918], [2.183, 5.599, 11.738], [9.684, 5.889, 11.19], [1.276, 8.212, 9.063], [5.016, 3.052, 13.794], [5.326, 6.929, 8.162], [5.747, 4.28, 6.379], [2.669, 7.036, 12.262], [3.699, 2.698, 7.377], [0.211, 8.637, 10.211], [5.127, 2.856, 11.097], [3.79, 0.089, 5.545], [5.86, 3.322, 12.471], [8.681, 3.822, 6.212], [6.807, 9.943, 8.531], [9.838, 9.926, 9.739], [4.51, 9.324, 12.306], [4.597, 8.189, 5.992], [6.177, 4.528, 7.93], [0.676, 4.201, 8.556], [4.07, 2.105, 10.137], [8.748, 3.639, 7.832], [8.982, 10.395, 5.324], [0.559, 5.437, 11.9], [6.786, 6.034, 10.123], [1.889, 9.407, 6.893], [8.011, 6.479, 7.816], [9.778, 2.158, 9.741], [7.691, 0.724, 9.003], [2.179, 4.159, 9.202], [4.516, 2.015, 8.596], [6.502, 0.298, 14.204], [9.978, 0.842, 7.54], [9.97, 1.032, 5.925], [5.452, 10.163, 7.641], [8.366, 7.775, 5.501], [2.587, 2.813, 10.083], [2.732, 6.909, 7.198], [0.806, 9.061, 11.666], [0.962, 0.732, 5.317], [10.42, 6.139, 15.86], [4.098, 0.551, 10.602], [0.972, 6.764, 14.766], [9.45, 2.54, 5.565], [2.49, 1.681, 7.055], [6.35, 7.498, 12.338], [7.912, 9.303, 5.842], [5.296, 10.051, 11.054], [6.068, 9.27, 9.838], [9.066, 6.73, 6.556], [6.902, 6.139, 11.738], [4.341, 6.862, 6.852], [4.889, 5.607, 5.948], [7.364, 0.923, 12.989], [9.337, 5.275, 5.874], [9.74, 3.652, 9.091], [6.618, 0.206, 11.729], [0.046, 7.358, 6.886], [2.462, 5.44, 10.134], [9.246, 4.714, 10.17], [7.828, 9.237, 7.476], [9.74, 9.228, 21.702], [4.23, 2.176, 19.564], [4.229, 5.701, 19.584], [0.353, 0.478, 21.423], [7.072, 7.478, 22.793], [5.92, 2.228, 23.233], [4.481, 2.226, 21.713], [3.112, 9.22, 23.175], [9.521, 9.306, 19.476], [0.668, 5.728, 23.238], [9.466, 4.127, 17.648], [5.921, 5.731, 23.233], [1.759, 2.123, 19.24], [6.955, 9.167, 19.434], [7.072, 3.979, 22.798], [3.111, 5.723, 23.186], [1.729, 5.779, 19.475], [0.354, 3.976, 21.426], [9.738, 2.228, 21.705], [8.629, 7.396, 15.83], [3.075, 0.476, 21.228], [5.601, 3.976, 21.417], [3.112, 2.218, 23.192], [10.13, 2.4, 15.822], [9.739, 5.728, 21.701], [4.458, 3.875, 17.624], [0.669, 2.225, 23.242], [7.038, 5.734, 18.729], [1.659, 9.13, 18.764], [1.238, 10.308, 13.83], [6.739, 0.455, 17.569], [3.424, 4.036, 14.382], [6.075, 8.88, 13.735], [4.159, 9.178, 19.529], [8.107, 7.458, 19.093], [5.602, 7.474, 21.407], [4.483, 5.724, 21.712], [3.078, 7.464, 21.227], [8.359, 2.232, 23.17], [3.115, 7.32, 19.104], [1.349, 0.562, 17.205], [8.023, 8.487, 14.282], [1.82, 7.473, 22.812], [1.819, 3.973, 22.818], [8.328, 3.978, 21.214], [9.479, 2.276, 19.547], [0.398, 5.707, 17.999], [8.328, 0.482, 21.213], [7.069, 0.479, 22.796], [9.494, 5.799, 19.579], [8.004, 0.501, 19.157], [8.36, 9.229, 23.163], [10.719, 2.365, 17.924], [10.114, 9.186, 15.808], [5.527, 2.102, 17.929], [3.076, 3.966, 21.234], [0.67, 9.226, 23.24], [4.485, 9.224, 21.704], [1.501, 4.012, 17.648], [1.821, 0.474, 22.814], [7.695, 5.615, 15.725], [0.356, 7.479, 21.418], [2.998, 3.979, 19.09], [5.921, 9.228, 23.226], [8.36, 5.732, 23.165], [4.58, 5.511, 15.475], [8.33, 7.476, 21.211], [2.53, 2.52, 15.096], [4.544, 7.444, 17.483], [5.599, 0.478, 21.411], [10.002, 9.368, 13.624], [2.869, 0.413, 19.015], [6.939, 3.402, 16.948], [6.004, 5.257, 17.056], [6.904, 2.268, 19.376], [9.751, 7.575, 17.747], [8.085, 3.991, 19.206], [2.078, 8.037, 14.893], [7.279, 2.528, 12.742], [10.437, 7.36, 13.693], [8.893, 0.424, 13.064], [9.454, 0.548, 17.717], [2.168, 5.666, 14.819], [4.219, 0.48, 17.579], [5.643, 9.285, 17.912], [3.534, 7.047, 15.86], [8.589, 3.782, 15.896], [7.272, 7.981, 17.157], [4.697, 8.339, 15.013], [1.168, 1.233, 15.239], [10.55, 9.491, 17.734], [2.863, 4.378, 12.54], [2.5, 8.862, 12.839], [2.142, 6.872, 17.259]]}, "run_times": ["melt and quench of 2 cells with the learned potential PET-MAD, 64 runs (166 atoms): 2,144 to 5,477 s each on 4 vCPUs (AMD EPYC, Intel Xeon).", "r²SCAN relaxation, 127 runs (166 atoms): 121 to 1,001 s each on 16 vCPUs (AMD EPYC, Intel Xeon).", "HSE06 single point, 4 runs (166 atoms): 422 to 528 s each on 16 vCPUs (AMD EPYC)."]}